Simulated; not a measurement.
{"formula": "SrClF", "space_group": "P4/nmm", "property": "relaxed structure and ground state", "method": {"name": "r²SCAN0", "program": "dft", "in_general": "The crystal is relaxed with density functional theory in a plane-wave PAW code, using r²SCAN0, a hybrid of r²SCAN with a quarter of exact exchange, with spin. DFT starts from a learned potential's guess (PET-MAD or PET-OMat) where that lies near the starting structure, and from the starting structure too where the guess goes far. A few collinear magnetic orders are tried wherever a moment survives, and the relaxation keeps the starting symmetry unless such an order lowers it. All this is at 0 K, for perfectly ordered crystals, without zero-point energy, spin–orbit coupling, a Hubbard U or long-range dispersion forces. Here r²SCAN relaxes each crystal first and searches its magnetic orders. r²SCAN0 then relaxes it again on a coarser k-mesh, and its energy is corrected to the usual mesh by the change that r²SCAN shows between the two. In HSE06, where we tested it, that leaves an error of about 2 meV per atom in an insulator, and up to 20 in a metal. Where both functionals give a crystal no moments and a gap of over 0.15 eV, and r²SCAN shows that the coarser mesh displaces its structure, that is corrected in the same way."}, "values": {"volume_Å3_per_atom": 19.6, "density_g_per_cm3": 4.01, "formation_energy_eV_per_atom": -3.671, "band_gap_eV": 8.45, "least_direct_gap_eV": 8.45, "magnetic_order": "none"}, "structure": {"origin_choice": 2, "cell": {"a": 4.111, "c": 6.958}, "sites": [["Sr", "2c", 0.25, 0.25, 0.1996], ["Cl", "2c", 0.25, 0.25, 0.6455], ["F", "2a", 0.75, 0.25, 0]], "relaxed_in": "r²SCAN0", "starting_structure": "a measured one from the Crystallography Open Database", "before_relaxation": {"space_group": "P4/nmm", "origin_choice": 2, "cell": {"a": 4.126, "c": 6.958}, "sites": [["Sr", "2c", 0.25, 0.25, 0.2015], ["Cl", "2c", 0.25, 0.25, 0.6429], ["F", "2a", 0.75, 0.25, 0]]}}, "measured": ["Measured at an unlisted temperature: a = 4.126 Å and c = 6.958 Å (Sauvage, Acta Crystallographica B, 1974; COD 9013892). The relaxed volume is 0.7% smaller. In the measured cell, the relaxed fractional coordinates put every atom within 0.02 Å of its measured place."], "notes_on_the_results": {"notes": ["Relaxed SrClF: space group P4/nmm, 6 atoms in the primitive cell, 19.60 Å³ per atom, 4.01 g/cm³", "Neighbours: Sr has 4 F at 2.48 Å and 5 Cl at 3.10 Å [1 more Cl at 3.86 Å]. Cl has 5 Sr at 3.10 Å. F has 4 Sr at 2.48 Å.", "Formation energy: −3.671 eV per atom, from fcc Sr (space group Fm-3m, ferromagnetic in the lowest state that our search found in r²SCAN0, unlike the real metal), Cl₂ molecules and F₂ molecules.", "Magnetism: no moments.", "r²SCAN had relaxed the crystal to 19.78 Å³ per atom.", "Band gap (r²SCAN0): 8.45 eV, direct, at Γ. On this structure r²SCAN's gap is 6.51 eV, and direct."]}, "run_times": {"this_calculation": ["r²SCAN single point, 4 runs (6 atoms): from 3 s (32 k-points) to 7 s (384 k-points) on 4 vCPUs (Intel Xeon), summing to 20 s.", "r²SCAN relaxation (6 atoms, 72 k-points, 5 steps): 7 s on 4 vCPUs (Intel Xeon).", "r²SCAN0 relaxation (6 atoms, 32 k-points, 5 steps): 15 s on 16 vCPUs (AMD EPYC).", "r²SCAN single point with band energies, 2 runs (6 atoms, 72 k-points): 3 s (bands at 3 k-points) and 5 s (bands at 66 k-points) on 4 vCPUs (Intel Xeon).", "r²SCAN0 single point (6 atoms, 75 k-points): 7 s on 16 vCPUs (AMD EPYC).", "Together these used 8.2 vCPU-minutes."]}}